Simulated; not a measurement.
{"formula": "Ti4InSn", "space_group": "C2/m", "property": "Bader charges", "method": {"name": "r²SCAN, with Bader's analysis of the density", "program": "our DFT code", "known_error": "In our tests on over 100 crystals, our DFT code's and VASP's mean charges of an element differed by 0.01 e in the median, and by about 0.3 e at most, in perchlorates, where our DFT code's match a calculation with all the electrons."}, "notes": ["A Bader charge is not an oxidation state: in a salt it's usually smaller, and in an alloy it also counts how the atoms share the space.", "Our own script averages the atoms' charges, and gives any maximum of the density on a bond between two like atoms of a non-metal or metalloid to those atoms.", "Electrons between the atoms, as in an electride, count as an atom's unless the density has a maximum there.", "The values leave out spin–orbit coupling."], "values": {"mean_charges_e": {"Ti": 0.58, "In": -1.09, "Sn": -1.24}, "mean_basin_volumes_Å3": {"Ti": 14.7, "In": 24.8, "Sn": 26.2}}, "structure": {"cell": {"a": 10.105, "b": 3.151, "c": 7.407, "beta": 111.51}, "sites": [["Ti", "4i", 0.3279, 0, 0.6634], ["Ti", "4i", 0.3286, 0, 0.1649], ["In", "2a", 0, 0, 0], ["Sn", "2c", 0, 0, 0.5]], "relaxed_in": "r²SCAN", "starting_structure": "a calculated one from the Alexandria database"}, "ground_state": {"method": "r²SCAN", "program": "our DFT code", "energy_above_hull_meV_per_atom": 41, "magnetic_order": "none"}, "run_times": {"this_property": ["Our DFT code, r²SCAN single point with Bader charges (6 atoms, 972 k-points): 11 s on 16 vCPUs (AMD EPYC)."]}}